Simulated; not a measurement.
{"material": "amorphous Zr₅₃Al₄₇ oxide", "nominal_atomic_percent": {"Al": 17.0, "O": 63.83, "Zr": 19.17}, "how_its_cells_were_made": "The learned potential PET-MAD-S 1.6 cooled 6 melts of about 100 atoms (starting temperature 3500 to 3800 K) at 77 to 83 K/ps, with its pressure corrected to DFT's, to 45% of their starting temperature, and then to 300 K in a few ps. VASP, in r²SCAN+rVV10 without spin, then relaxed each glass's atoms and volume at 0 K. Springs kept the hot anions from pairing. So fast a quench leaves more disorder than a real glass has, and the composition may really crystallise or unmix.", "cell": "Number 5 of 6. One cell's values scatter about the glass's.", "atoms_in_the_cell": {"Al": 16, "O": 62, "Zr": 19}, "structure": {"method": "A learned potential's quench, last relaxed in r²SCAN+rVV10 by our DFT code.", "cubic_cell_side_angstrom": 10.549, "positions_angstrom": {"Al": [[3.11, 7.47, 5.48], [7.48, 0.72, 2.95], [9.06, 3.07, 9.32], [8.5, 2.13, 5.68], [3.86, 3.15, 8.58], [0.42, 9.15, 5.82], [3.93, 6.92, 1.15], [1.6, 2.86, 3.06], [9.91, 0.1, 8.37], [7.96, 5.35, 4.65], [0.76, 2.83, 7.27], [6.45, 6.35, 2.06], [4.64, 9.26, 6.41], [2.53, 0.41, 4.58], [10.16, 0.64, 3.74], [9.71, 0.41, 0.8]], "O": [[1.03, 0.57, 0.71], [9.41, 8.71, 5.14], [5.14, 7.58, 2.31], [7.07, 1.82, 6.67], [0.06, 7.07, 2.9], [6.86, 5.86, 6.32], [3.13, 1.74, 9.5], [6.7, 8.29, 9.31], [5.66, 2.96, 8.85], [5.43, 2.63, 1.42], [2.3, 8.0, 1.29], [2.45, 2.63, 1.56], [4.11, 7.28, 9.95], [6.41, 9.19, 6.33], [4.26, 4.64, 7.48], [2.97, 5.81, 5.26], [0.44, 4.35, 1.11], [0.18, 3.71, 8.84], [8.38, 4.19, 8.05], [1.56, 4.41, 3.77], [10.53, 2.17, 2.96], [9.9, 2.19, 0.3], [10.11, 6.66, 10.3], [10.07, 2.02, 6.37], [8.82, 7.14, 8.12], [2.61, 2.58, 7.18], [8.57, 0.87, 4.42], [9.44, 6.05, 5.93], [7.17, 9.48, 3.03], [7.9, 7.27, 1.41], [2.43, 2.12, 4.43], [0.86, 10.46, 4.7], [7.93, 0.68, 1.17], [1.39, 7.76, 5.37], [6.24, 0.34, 9.73], [9.84, 10.03, 2.42], [6.79, 5.03, 3.19], [5.13, 3.24, 5.56], [8.02, 3.69, 0.15], [4.62, 9.85, 1.07], [0.83, 4.46, 6.4], [2.86, 9.64, 9.6], [5.78, 0.97, 3.56], [0.74, 1.34, 8.61], [1.42, 6.33, 8.32], [4.77, 10.25, 7.91], [3.2, 10.4, 6.09], [3.79, 7.78, 7.12], [0.73, 9.77, 7.43], [2.78, 5.66, 1.56], [3.12, 10.32, 3.08], [9.43, 4.88, 3.59], [3.07, 4.26, 9.79], [5.31, 5.55, 0.95], [4.32, 8.53, 4.74], [9.62, 9.73, 10.01], [4.13, 3.94, 3.32], [8.52, 1.41, 8.85], [7.68, 3.65, 5.23], [7.68, 7.13, 4.29], [7.73, 2.54, 2.74], [8.62, 9.71, 7.51]], "Zr": [[6.95, 0.23, 7.8], [0.56, 5.79, 4.72], [6.72, 2.05, 0.09], [4.98, 9.24, 9.71], [1.34, 2.58, 10.39], [0.87, 6.34, 1.23], [7.93, 7.8, 6.34], [2.52, 9.94, 1.1], [6.48, 4.0, 7.07], [5.93, 3.12, 3.66], [3.32, 6.21, 8.43], [8.57, 7.96, 9.97], [5.12, 9.52, 3.09], [3.98, 4.03, 1.22], [8.84, 8.25, 3.12], [10.12, 5.56, 7.88], [3.21, 3.86, 5.37], [9.21, 3.62, 1.97], [2.51, 0.31, 8.06]]}}, "density": {"method": "The volume that VASP's r²SCAN+rVV10 gave after the learned potential's quench.", "known_error": "It was 4% from the measured density (root mean square) in 45 oxide glasses and dense films.", "g_per_cm3": 4.47}, "thermal_conductivity": {"method": "Calculated by the harmonic theory of Allen and Feldman, in r²SCAN+rVV10 without spin, by our plane-wave PAW DFT code. That relaxed the cell's atoms again at its volume, to 0.003 eV/Å, and found its force constants by perturbation theory, at 500 eV and Γ. They were interpolated to 4×4×4 wavevectors, with the long-ranged forces of the Born charges. A mode's diffusivity sums its couplings to the others by the heat flux, and we gave that sum's delta function a Gaussian's standard deviation of 1.3 meV, which is four spacings of the lower half of the modes. The modes have Bose–Einstein statistics, and the structure is frozen at every temperature. Anharmonicity, the long free paths of sound waves, any electrons' heat and a film's interfaces are left out.", "known_error": "It usually reads low, and it failed its check on films. For about 55 bulk oxide glasses at room temperature, it gave a median 0.8 of the measured value, and 0.65 to 1.1 for eight in ten. About a quarter of those were measured as diffusivities, which we multiplied by our own heat capacities. For 19 oxide and nitride films the median was 0.8 too, but that range was 0.5 to 1.6, and it predicted the changes between one laboratory's films no better than assuming none. In–Zn and In–Ga–Zn oxides read 0.45 to 0.75, and no oxide of Hf or Zr could be checked. Other temperatures are nearly unchecked, and the cold values can be much lower still, as Si₃N₄'s was at 100 K.", "at_300_k_w_per_m_k": 1.08, "along_x_y_and_z_at_300_k_w_per_m_k": [1.11, 1.07, 1.06], "by_temperature_w_per_m_k": {"100 K": 0.499, "150 K": 0.718, "200 K": 0.878, "250 K": 0.994, "300 K": 1.08, "400 K": 1.18, "500 K": 1.24, "600 K": 1.28}}, "dielectric_response": {"method": "Perturbation theory in r²SCAN+rVV10 by our DFT code, on a shifted 2×2×2 mesh, with the ions' part from the harmonic modes at Γ. One soft mode can dominate that part in a cell.", "known_error": "These weren't themselves checked against measurements. In 356 oxide cells both constants were a median 2% above those of a method in VASP, whose static constant erred by about 25% against measured oxides. That one was 1.6 to 1.8 times too high for five of nine films with much La or Zr, and only 0.4 to 0.6 of the four highest measured constants, those of Nb₂O₅, SrTa₂O₆, LaLuO₃ and a bismuth borate.", "electronic_dielectric_constant": 3.86, "static_dielectric_constant": 19.4, "mean_born_charges_e": {"Al": 2.92, "O": -2.29, "Zr": 5.01}}, "run_times": ["r²SCAN+rVV10 relaxation, perturbation theory with a field and Allen–Feldman sums in our DFT code (97 atoms): 465 s on 16 vCPUs (AMD EPYC)."]}